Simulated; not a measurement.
{"formula": "CH3CsN2O", "space_group": "P2_12_12_1", "property": "vacancy", "of": {"defect": "H vacancy", "site": ["H", "4a", 0.1555, 0.229, 0.439], "charge": 0}, "method": {"name": "r²SCAN+rVV10 supercell, relaxed in a fixed cell", "program": "dft", "known_error": "In 25 pure metals the vacancy's energy was 0.3 eV from the measured one on average and up to 1.1 eV off, and five vacancies other than O's in compounds with a gap were 0.2 to 1.1 eV too low; no alloy or metallic compound was checked, and of magnetic compounds only two oxides, whose O vacancies were 0.3 and 0.9 eV too high."}, "notes": ["It is in a supercell of 128 atoms that repeats every 12.7 Å.", "In the compound the chemical potential of H is at most its element's, and wherever it is lower, the vacancy costs less by as much.", "Only the neutral defect was calculated, though in a crystal with a gap a charged one may cost less.", "An element's sites are numbered in the order in which the structure lists them.", "The remaining notes are on the crystal's structure and ground state.", "The gap in r²SCAN+rVV10 is typically 20 to 30% too narrow, by our tests."], "values": {"formation_energy_with_its_atom_put_in_its_element_eV": 2.06, "the_same_with_no_atom_moved_eV": 2.13, "element_as": "H₂ molecules", "change_of_net_moment_muB": 1.0}, "structure": {"cell": {"a": 6.37, "b": 7.179, "c": 8.81}, "sites": [["Cs", "4a", 0.1526, 0.0761, 0.1279], ["C", "4a", 0.1911, 0.5842, 0.0489], ["O", "4a", 0.0406, 0.4682, 0.0627], ["N", "4a", 0.1762, 0.393, 0.6719], ["N", "4a", 0.2179, 0.6859, 0.9238], ["H", "4a", 0.0402, 0.3198, 0.6544], ["H", "4a", 0.1555, 0.229, 0.439], ["H", "4a", 0.181, 0.4929, 0.7549]], "relaxed_in": "r²SCAN+rVV10", "starting_structure": "a calculated one from the Materials Project"}, "ground_state": {"method": "r²SCAN+rVV10", "program": "dft", "energy_above_hull_meV_per_atom": 4, "magnetic_order": "none"}, "notes_on_the_results": {"notes": ["Of the sites that DFT relaxed, the cheapest is H2.", "Relaxing moves the nearest atom, N, by 0.08 Å outwards.", "The crystal's gap in r²SCAN+rVV10 is 4.85 eV, and the vacancy leaves 1.0 empty states in it, about 2.4 eV above the valence band.", "A learned potential (PET-OMat) gave DFT its first guesses, and found no other low minimum by pushing the atoms around this vacancy. Also relaxed: H1, 0.56 eV higher (its largest move is N's 0.92 Å and its shortest new contact is H–N at 3.10 Å); H3 from the undistorted crystal, 0.60 eV higher (its largest move is N's 0.47 Å); H3 from its first guess, 0.69 eV higher (its largest move is N's 0.78 Å and its shortest new contact is Cs–N at 3.13 Å)."]}, "run_times": {"this_property": ["The learned potential PET-OMat, relaxations of a supercell with a vacancy (127 atoms, 3 defect positions): 5.8 min on 16 vCPUs (AMD EPYC).", "r²SCAN+rVV10 relaxation in a fixed cell, 11 runs (4 k-points): from 22 s (127 atoms, 6 steps) to 2.3 min (127 atoms, spin-polarised, 8 steps) on 16 vCPUs, summing to 14 min.", "r²SCAN+rVV10 single point, 15 runs: from 9 s (32 atoms, 64 k-points) to 65 s (127 atoms, 4 k-points, spin-polarised) on 16 vCPUs, summing to 9.3 min.", "r²SCAN+rVV10 single point (32 atoms, 16 k-points): 17 s on 4 vCPUs (Intel Xeon).", "Together these used 7.7 vCPU-hours.", "Its runs, timed or not, include those on the perfect crystal, but not any shared ones behind its element's energy."]}}